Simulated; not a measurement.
{"formula": "ThTc4Ge2", "space_group": "Cmmm", "property": "relaxed structure and formation energy", "method": {"name": "r²SCAN", "program": "our DFT code", "known_error": "On alloys and other crystals with few anions or none in our tests, it missed measured formation enthalpies by 0.05 eV per atom and volumes by 1.5% on average. Its competing phases and elements may have used any of our builds. Put on one zero, their energies agreed within 0.13 meV per atom in nine of ten, but about one magnetic run in fifty ended in another state."}, "notes": ["A learned potential took the relaxation's first steps, and DFT finished it. No distortion of lower symmetry was looked for, except any that an order of spins or orbitals brings, so the crystal may be unstable against one.", "The values with spin–orbit coupling rest on a further run, with no atom moved. All the others leave it out. In our tests on ThN and ThTe, the coupling raised the formation energy by 0.01 eV per atom in our DFT code, but by 0.06 and 0.03 in VASP.", "The hull is built from a list of measured and predicted phases of these elements, in the same method. Most of those were relaxed by a learned potential and then loosely by DFT, which in a few left the potential's cell as it was.", "In our tests the cohesive energies of 22 transition metals missed by 0.4 eV per atom on average, and a compound carries its elements' errors in proportion.", "In our tests the cohesive energies of Th to Cm missed by up to 1 eV per atom.", "The density takes Tc's mass number as 98.", "The states at the Fermi level are averaged over about 0.1 eV.", "A label such as Tc1 counts that element's sites, in the structure's order.", "The formation energy is relative to fcc Th, hcp Tc and diamond Ge.", "Our list of phases has no other structure of this formula, so none was compared."], "values": {"formation_energy_eV_per_atom": -0.476, "energy_above_hull_meV_per_atom": 0, "cohesive_energy_eV_per_atom": 6.01, "band_gap_eV": 0.0, "states_at_fermi_level_per_eV_per_atom": 0.52, "unenhanced_sommerfeld_coefficient_mJ_per_K2_per_mol_of_atoms": 1.23, "density_g_per_cm3": 10.48, "volume_Å3_per_atom": 17.4, "magnetic_order": "none", "formation_energy_with_spin_orbit_eV_per_atom": -0.476, "band_gap_with_spin_orbit_eV": 0.0, "states_at_fermi_level_with_spin_orbit_per_eV_per_atom": 0.52, "dimensions_of_bonding": 3, "is_polar": false, "nearest_neighbours_Å": {"Ge–Ge": 2.54, "Tc–Tc": 2.54, "Tc–Ge": 2.56, "Th–Ge": 3.2}, "neighbours": {"Th": "8 Ge at 3.20 Å and 8 Tc (4 at 3.43 and 4 at 3.50 Å)", "Tc1": "8 Tc (2 at 2.54, 2 at 2.56 and 4 at 2.94 Å), 2 Ge at 2.57 Å and 2 Th at 3.50 Å [distorted cuboctahedron]", "Tc2": "2 Ge at 2.56 Å, 8 Tc (2 at 2.56, 2 at 2.62 and 4 at 2.94 Å) and 2 Th at 3.43 Å [1 more Ge at 3.04 Å]", "Ge": "1 Ge at 2.54 Å, 4 Tc (2 at 2.56 and 2 at 2.57 Å) and 4 Th at 3.20 Å [1 more Tc at 3.04 Å]"}, "lowest_mixture_of_other_formulas": [{"formula": "Th2Tc3Ge4", "space_group": "P2_1/c", "share_of_atoms": 0.643, "formation_energy_eV_per_atom": -0.581, "structure_is_by_analogy": true}, {"formula": "Tc", "share_of_atoms": 0.357}], "energy_above_that_mixture_meV_per_atom": -102}, "structure": {"cell": {"a": 4.182, "b": 14.1, "c": 4.131}, "sites": [["Th", "2a", 0, 0, 0], ["Tc", "4i", 0, 0.3013, 0], ["Tc", "4j", 0, 0.1942, 0.5], ["Ge", "4j", 0, 0.41, 0.5]], "relaxed_in": "r²SCAN", "before_relaxation": {"source": "a calculated one from the Open Quantum Materials Database", "space_group": "Cmmm", "cell": {"a": 4.195, "b": 14.228, "c": 4.138}, "sites": [["Th", "2a", 0, 0, 0], ["Tc", "4i", 0, 0.3019, 0], ["Tc", "4j", 0, 0.1927, 0.5], ["Ge", "4j", 0, 0.4106, 0.5]]}}, "notes_on_the_results": {"notes": ["The relaxed crystal is itself among the listed phases, one from OQMD.", "Technetium and thorium have no stable isotopes, so this crystal is radioactive.", "No lower state came from starting with parallel or opposed spins."]}, "run_times": {"relaxation_and_ground_state": ["The learned potential PET-MAD, first guess at the structure, which DFT may not use (7 atoms): 8 s on 4 vCPUs (Intel Xeon).", "Our DFT code, r²SCAN single point, 11 runs: from 6 s (7 atoms, 288 k-points, light settings) to 47 s (14 atoms, 140 k-points, spin-polarised, light settings) on 4 vCPUs (Intel Xeon), summing to 4.4 min.", "Our DFT code, r²SCAN single point, 2 runs (14 atoms, 144 k-points, spin-polarised, light settings): 11 to 14 s each on 16 vCPUs.", "Our DFT code, r²SCAN relaxation (7 atoms, 336 k-points, 6 steps): 14 s on 16 vCPUs (Intel Xeon).", "Our DFT code, r²SCAN single point with band energies (7 atoms, 400 k-points, bands at 302 k-points): 14 s on 16 vCPUs (Intel Xeon).", "Our DFT code, r²SCAN single point with density of states (7 atoms, 189 k-points, 1,512-point k-mesh for the density of states): 16 s on 4 vCPUs (Intel Xeon).", "Our DFT code, r²SCAN+SOC single point with density of states (7 atoms, 189 k-points, 1,512-point k-mesh for the density of states): 33 s on 16 vCPUs (Intel Xeon).", "Together these used 42 vCPU-minutes."]}}